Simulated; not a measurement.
{"formula": "KHoW2O8", "space_group": "C2/c", "property": "infrared spectrum", "method": {"name": "r²SCAN, from the harmonic vibrations at Γ and the Born charges", "program": "our DFT code", "known_error": "In our tests of r²SCAN on 200 measured infrared and Raman lines of 41 crystals, half of the frequencies were within 1.6% and nine in ten within 7%, soft ones worst, but no intensity was compared with a measurement; none of those tests used our PAW files with 4f in the core."}, "notes": ["By symmetry, the optical modes are 17Ag + 19Bg, seen in Raman spectra alone; and 16Au + 17Bu, seen in infrared spectra alone.", "Only a few kinds of bond are examined in naming a mode's motion, so it may also stretch others.", "The lines are at their harmonic, transverse frequencies. Stability away from Γ wasn't calculated. Intensities are areas, averaged over directions and for a mole of the formula as it's written. A relative one has the largest as 100, and is null where symmetry forbids the line. Brackets give the direction of the field that is absorbed. Only the main shares of the kinetic energy are given.", "The values leave out spin–orbit coupling.", "The remaining notes are on the crystal's structure and ground state.", "Ho is calculated as trivalent, with its 4f electrons held in the core, so their moment and levels are left out. Its PAW file is pslibrary's, regenerated with an added f projector that was set by agreement with VASP.", "The gap in r²SCAN is usually too narrow, but the 4f levels that are left out, above all Pr's and Tb's, can really lie inside a wide gap, and make the real one narrower still.", "The ground state's values with spin–orbit coupling are our DFT code's without it, plus the changes that VASP finds in r²SCAN, since our DFT code can't add it with our PAW files that hold 4f electrons in the core."], "values": {"infrared_active_lines": 33, "strongest_line_cm-1": 606, "its_intensity_km_per_mol": 1851, "total_intensity_km_per_mol": 11107, "highest_polar_longitudinal_frequency_cm-1": 946, "lines": [{"frequency_cm-1": 72, "symmetry": "Bg", "relative_intensity": null, "raman_active": true, "kinetic_energy": "Ho 51%, W 39%"}, {"frequency_cm-1": 87, "symmetry": "Ag", "relative_intensity": null, "raman_active": true, "kinetic_energy": "W 79%", "motion": "turns W₂O₈ groups"}, {"frequency_cm-1": 96, "symmetry": "Bg", "relative_intensity": null, "raman_active": true, "kinetic_energy": "K 58%, Ho 35%"}, {"frequency_cm-1": 100, "symmetry": "Bu (⊥ b)", "relative_intensity": 1, "raman_active": false, "kinetic_energy": "W 49%, Ho 34%", "motion": "shifts W₂O₈ groups"}, {"frequency_cm-1": 101, "symmetry": "Bg", "relative_intensity": null, "raman_active": true, "kinetic_energy": "W 46%, K 24%, Ho 20%"}, {"frequency_cm-1": 108, "symmetry": "Au (∥ b)", "relative_intensity": 0, "raman_active": false, "kinetic_energy": "W 45%, K 30%, Ho 16%"}, {"frequency_cm-1": 109, "symmetry": "Bu (⊥ b)", "relative_intensity": 3, "raman_active": false, "kinetic_energy": "K 85%"}, {"frequency_cm-1": 111, "symmetry": "Bu (⊥ b)", "relative_intensity": 4, "raman_active": false, "kinetic_energy": "Ho 51%, K 33%"}, {"frequency_cm-1": 113, "symmetry": "Ag", "relative_intensity": null, "raman_active": true, "kinetic_energy": "Ho 42%, W 34%, K 16%"}, {"frequency_cm-1": 119, "symmetry": "Au (∥ b)", "relative_intensity": 0, "raman_active": false, "kinetic_energy": "W 62%, O 17%, K 16%", "motion": "shifts W₂O₈ groups"}, {"frequency_cm-1": 126, "symmetry": "Ag", "relative_intensity": null, "raman_active": true, "kinetic_energy": "K 72%, Ho 18%"}, {"frequency_cm-1": 129, "symmetry": "Bg", "relative_intensity": null, "raman_active": true, "kinetic_energy": "Ho 49%, K 35%"}, {"frequency_cm-1": 140, "symmetry": "Bu (⊥ b)", "relative_intensity": 9, "raman_active": false, "kinetic_energy": "K 62%, Ho 17%"}, {"frequency_cm-1": 148, "symmetry": "Ag", "relative_intensity": null, "raman_active": true, "kinetic_energy": "W 66%, Ho 21%", "motion": "turns W₂O₈ groups"}, {"frequency_cm-1": 151, "symmetry": "Bg", "relative_intensity": null, "raman_active": true, "kinetic_energy": "K 70%, W 15%"}, {"frequency_cm-1": 151, "symmetry": "Au (∥ b)", "relative_intensity": 10, "raman_active": false, "kinetic_energy": "K 46%, W 30%"}, {"frequency_cm-1": 157, "symmetry": "Bu (⊥ b)", "relative_intensity": 3, "raman_active": false, "kinetic_energy": "O 90%", "motion": "bends W₂O₈ groups"}, {"frequency_cm-1": 166, "symmetry": "Bg", "relative_intensity": null, "raman_active": true, "kinetic_energy": "W 61%, Ho 22%, O 17%", "motion": "turns W₂O₈ groups"}, {"frequency_cm-1": 178, "symmetry": "Ag", "relative_intensity": null, "raman_active": true, "kinetic_energy": "O 83%"}, {"frequency_cm-1": 178, "symmetry": "Au (∥ b)", "relative_intensity": 4, "raman_active": false, "kinetic_energy": "O 90%", "motion": "bends W₂O₈ groups"}, {"frequency_cm-1": 187, "symmetry": "Bu (⊥ b)", "relative_intensity": 4, "raman_active": false, "kinetic_energy": "W 44%, Ho 36%"}, {"frequency_cm-1": 193, "symmetry": "Au (∥ b)", "relative_intensity": 9, "raman_active": false, "kinetic_energy": "W 44%, Ho 32%, O 24%"}, {"frequency_cm-1": 199, "symmetry": "Bg", "relative_intensity": null, "raman_active": true, "kinetic_energy": "O 91%", "motion": "bends W₂O₈ groups"}, {"frequency_cm-1": 215, "symmetry": "Ag", "relative_intensity": null, "raman_active": true, "kinetic_energy": "O 49%, W 34%"}, {"frequency_cm-1": 223, "symmetry": "Bg", "relative_intensity": null, "raman_active": true, "kinetic_energy": "O 48%, W 46%", "motion": "bends W₂O₈ groups"}, {"frequency_cm-1": 232, "symmetry": "Au (∥ b)", "relative_intensity": 0, "raman_active": false, "kinetic_energy": "O 95%", "motion": "bends W₂O₈ groups"}, {"frequency_cm-1": 235, "symmetry": "Ag", "relative_intensity": null, "raman_active": true, "kinetic_energy": "O 80%, W 19%", "motion": "bends W₂O₈ groups"}, {"frequency_cm-1": 260, "symmetry": "Bg", "relative_intensity": null, "raman_active": true, "kinetic_energy": "O 70%, W 23%"}, {"frequency_cm-1": 264, "symmetry": "Bu (⊥ b)", "relative_intensity": 41, "raman_active": false, "kinetic_energy": "O 88%", "motion": "bends W₂O₈ groups"}, {"frequency_cm-1": 281, "symmetry": "Bg", "relative_intensity": null, "raman_active": true, "kinetic_energy": "O 78%, W 16%", "motion": "bends W₂O₈ groups"}, {"frequency_cm-1": 281, "symmetry": "Ag", "relative_intensity": null, "raman_active": true, "kinetic_energy": "O 99%", "motion": "bends W₂O₈ groups"}, {"frequency_cm-1": 284, "symmetry": "Au (∥ b)", "relative_intensity": 3, "raman_active": false, "kinetic_energy": "O 92%", "motion": "bends W₂O₈ groups"}, {"frequency_cm-1": 298, "symmetry": "Bu (⊥ b)", "relative_intensity": 0, "raman_active": false, "kinetic_energy": "O 99%", "motion": "bends W₂O₈ groups"}, {"frequency_cm-1": 299, "symmetry": "Bg", "relative_intensity": null, "raman_active": true, "kinetic_energy": "O 93%"}, {"frequency_cm-1": 304, "symmetry": "Bu (⊥ b)", "relative_intensity": 5, "raman_active": false, "kinetic_energy": "O 96%", "motion": "bends W₂O₈ groups"}, {"frequency_cm-1": 318, "symmetry": "Ag", "relative_intensity": null, "raman_active": true, "kinetic_energy": "O 89%", "motion": "bends W₂O₈ groups"}, {"frequency_cm-1": 326, "symmetry": "Au (∥ b)", "relative_intensity": 2, "raman_active": false, "kinetic_energy": "O 95%", "motion": "bends W₂O₈ groups"}, {"frequency_cm-1": 345, "symmetry": "Ag", "relative_intensity": null, "raman_active": true, "kinetic_energy": "O 94%", "motion": "bends W₂O₈ groups"}, {"frequency_cm-1": 348, "symmetry": "Bu (⊥ b)", "relative_intensity": 11, "raman_active": false, "kinetic_energy": "O 88%", "motion": "bends W₂O₈ groups"}, {"frequency_cm-1": 350, "symmetry": "Bg", "relative_intensity": null, "raman_active": true, "kinetic_energy": "O 95%", "motion": "bends W₂O₈ groups"}, {"frequency_cm-1": 368, "symmetry": "Au (∥ b)", "relative_intensity": 0, "raman_active": false, "kinetic_energy": "O 95%", "motion": "bends W₂O₈ groups"}, {"frequency_cm-1": 372, "symmetry": "Bu (⊥ b)", "relative_intensity": 41, "raman_active": false, "kinetic_energy": "O 87%", "motion": "bends W₂O₈ groups"}, {"frequency_cm-1": 376, "symmetry": "Bg", "relative_intensity": null, "raman_active": true, "kinetic_energy": "O 95%", "motion": "bends W₂O₈ groups"}, {"frequency_cm-1": 398, "symmetry": "Au (∥ b)", "relative_intensity": 0, "raman_active": false, "kinetic_energy": "O 93%", "motion": "bends W₂O₈ groups"}, {"frequency_cm-1": 406, "symmetry": "Ag", "relative_intensity": null, "raman_active": true, "kinetic_energy": "O 88%", "motion": "bends W₂O₈ groups"}, {"frequency_cm-1": 416, "symmetry": "Bg", "relative_intensity": null, "raman_active": true, "kinetic_energy": "O 95%", "motion": "bends W₂O₈ groups"}, {"frequency_cm-1": 424, "symmetry": "Bu (⊥ b)", "relative_intensity": 20, "raman_active": false, "kinetic_energy": "O 96%", "motion": "stretches W–O"}, {"frequency_cm-1": 432, "symmetry": "Bu (⊥ b)", "relative_intensity": 0, "raman_active": false, "kinetic_energy": "O 98%", "motion": "bends W₂O₈ groups"}, {"frequency_cm-1": 436, "symmetry": "Au (∥ b)", "relative_intensity": 0, "raman_active": false, "kinetic_energy": "O 98%", "motion": "bends W₂O₈ groups"}, {"frequency_cm-1": 447, "symmetry": "Ag", "relative_intensity": null, "raman_active": true, "kinetic_energy": "O 99%", "motion": "bends W₂O₈ groups"}, {"frequency_cm-1": 459, "symmetry": "Au (∥ b)", "relative_intensity": 35, "raman_active": false, "kinetic_energy": "O 87%", "motion": "stretches W–O"}, {"frequency_cm-1": 526, "symmetry": "Bg", "relative_intensity": null, "raman_active": true, "kinetic_energy": "O 100%", "motion": "stretches W–O antisymmetrically"}, {"frequency_cm-1": 530, "symmetry": "Ag", "relative_intensity": null, "raman_active": true, "kinetic_energy": "O 100%", "motion": "stretches W–O antisymmetrically"}, {"frequency_cm-1": 606, "symmetry": "Bu (⊥ b)", "relative_intensity": 100, "raman_active": false, "kinetic_energy": "O 91%", "motion": "stretches W–O"}, {"frequency_cm-1": 624, "symmetry": "Au (∥ b)", "relative_intensity": 52, "raman_active": false, "kinetic_energy": "O 91%", "motion": "stretches W–O"}, {"frequency_cm-1": 680, "symmetry": "Bg", "relative_intensity": null, "raman_active": true, "kinetic_energy": "O 98%", "motion": "stretches W–O"}, {"frequency_cm-1": 685, "symmetry": "Ag", "relative_intensity": null, "raman_active": true, "kinetic_energy": "O 97%", "motion": "stretches W–O"}, {"frequency_cm-1": 733, "symmetry": "Bu (⊥ b)", "relative_intensity": 71, "raman_active": false, "kinetic_energy": "O 95%", "motion": "stretches W–O antisymmetrically"}, {"frequency_cm-1": 755, "symmetry": "Ag", "relative_intensity": null, "raman_active": true, "kinetic_energy": "O 94%", "motion": "stretches W–O antisymmetrically"}, {"frequency_cm-1": 763, "symmetry": "Ag", "relative_intensity": null, "raman_active": true, "kinetic_energy": "O 94%", "motion": "stretches W–O antisymmetrically"}, {"frequency_cm-1": 771, "symmetry": "Au (∥ b)", "relative_intensity": 37, "raman_active": false, "kinetic_energy": "O 94%", "motion": "stretches W–O antisymmetrically"}, {"frequency_cm-1": 773, "symmetry": "Bg", "relative_intensity": null, "raman_active": true, "kinetic_energy": "O 92%", "motion": "stretches W–O antisymmetrically"}, {"frequency_cm-1": 773, "symmetry": "Bu (⊥ b)", "relative_intensity": 77, "raman_active": false, "kinetic_energy": "O 92%", "motion": "stretches W–O antisymmetrically"}, {"frequency_cm-1": 810, "symmetry": "Bg", "relative_intensity": null, "raman_active": true, "kinetic_energy": "O 91%", "motion": "stretches W–O antisymmetrically"}, {"frequency_cm-1": 838, "symmetry": "Au (∥ b)", "relative_intensity": 19, "raman_active": false, "kinetic_energy": "O 92%", "motion": "stretches W–O antisymmetrically"}, {"frequency_cm-1": 884, "symmetry": "Bu (⊥ b)", "relative_intensity": 30, "raman_active": false, "kinetic_energy": "O 99%", "motion": "stretches W–O"}, {"frequency_cm-1": 913, "symmetry": "Ag", "relative_intensity": null, "raman_active": true, "kinetic_energy": "O 97%", "motion": "stretches W–O"}, {"frequency_cm-1": 927, "symmetry": "Au (∥ b)", "relative_intensity": 8, "raman_active": false, "kinetic_energy": "O 98%", "motion": "stretches W–O"}, {"frequency_cm-1": 941, "symmetry": "Bg", "relative_intensity": null, "raman_active": true, "kinetic_energy": "O 97%", "motion": "stretches W–O symmetrically"}]}, "structure": {"cell": {"a": 10.626, "b": 10.318, "c": 7.532, "beta": 130.8}, "sites": [["K", "4e", 0, 0.2006, 0.25], ["Ho", "4e", 0, 0.7721, 0.25], ["W", "8f", 0.1971, 0.5005, 0.7362], ["O", "8f", 0.0235, 0.3914, 0.9701], ["O", "8f", 0.1252, 0.0816, 0.6883], ["O", "8f", 0.1916, 0.4238, 0.444], ["O", "8f", 0.2248, 0.1579, 0.1243]], "relaxed_in": "r²SCAN", "starting_structure": "a calculated one from the Materials Project"}, "ground_state": {"method": "r²SCAN", "program": "our DFT code", "energy_above_hull_meV_per_atom": 0, "magnetic_order_without_4f_moments": "none"}, "notes_on_the_results": {"notes": ["The Born charges, as means over directions and each element's atoms, are 1.25 for K, 4.70 for Ho, 5.70 for W and −2.17 for O. A line's dipole needn't follow from the mean Born charges, since their principal values run from −4.38 to −0.91 for O."]}, "run_times": {"this_property": ["Our DFT code, r²SCAN DFPT Γ-point phonons, permittivity and Born charges with their ground state (24 atoms, 3×3×3 k-mesh, 4×4×4 k-mesh for the field's response in a reduced basis): 12 min on 16 vCPUs (AMD EPYC)."]}}